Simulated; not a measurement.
{"series": "Defects on In's site in ordered InGaZnO4, at a charge of +2, as scatterers of heat", "what_changes": "the guest", "about": "These values are gathered from the members' own records, and the series may have further members that aren't given here. A pair of members is compared in the methods that have both. The methods disagree on it if two put it in opposite orders, each by more than any stated margin, and it's otherwise too close to tell if one is within that margin. Signs are counted likewise. A percentage is null where the mean size is within the margin. Agreement between methods doesn't show that they're right.", "quantities": [{"quantity": "the thermal resistivity that 1e20 defects per cm³ add at 300 K, in m K/kW", "methods_and_checks": ["Each value is from VASP's force constants in that method, our T-matrix for one defect, and phono3py's Boltzmann equation, with our own sum over the three lowest branches. HSE06 and PBEsol take part of their force constants from r²SCAN, so the three aren't independent. Scattering by free carriers is left out, and for dopants that give them the measured added resistivity is typically four times r²SCAN's. For other impurities r²SCAN's is typically off by a factor of 1.6, either way. Both missed our pass mark of 1.5. Defects nearly always lower the conductivity, so the tally of signs says little here."], "members": [{"member": "P", "r²SCAN": 10.2, "HSE06": 11.9, "PBEsol": 10.4}, {"member": "V", "r²SCAN": 13.2, "HSE06": 14.9, "PBEsol": 14.9}, {"member": "Fe", "r²SCAN": 9.71, "HSE06": 8.78, "PBEsol": 11.5}, {"member": "As", "r²SCAN": 6.59, "HSE06": 6.9, "PBEsol": 6.86}, {"member": "Nb", "r²SCAN": 8.53, "HSE06": 9.58, "PBEsol": 9.9}, {"member": "Sb", "r²SCAN": 4.1, "HSE06": 4.16, "PBEsol": 4.18}, {"member": "Ta", "r²SCAN": 9.08, "HSE06": 9.41, "PBEsol": 10.3}, {"member": "W", "r²SCAN": 13.1, "HSE06": 10.5, "PBEsol": 14.5}, {"member": "Au", "r²SCAN": 7.44, "HSE06": 7.87, "PBEsol": 8.12}], "agreement": {"all methods": {"on_each_member's_sign": {"agree": 9, "disagree": 0}, "on_each_pair's_order": {"agree": 31, "disagree": 5}}, "HSE06 against r²SCAN": {"on_each_member's_sign": {"agree": 9, "disagree": 0}, "on_each_pair's_order": {"agree": 32, "disagree": 4}, "mean_difference": 0.228, "mean_absolute_difference_as_percent_of_the_mean_size": 11.1, "mean_absolute_difference_in_changes_between_members_as_percent_of_their_mean_size": 43.4}, "PBEsol against r²SCAN": {"on_each_member's_sign": {"agree": 9, "disagree": 0}, "on_each_pair's_order": {"agree": 35, "disagree": 1}, "mean_difference": 0.968, "mean_absolute_difference_as_percent_of_the_mean_size": 10.6, "mean_absolute_difference_in_changes_between_members_as_percent_of_their_mean_size": 22.8}}}, {"quantity": "the fall in the conductivity, as a mean over directions, at 300 K with 1e20 defects per cm³, in per cent", "methods_and_checks": ["Each value is from VASP's force constants in that method, our T-matrix for one defect, and phono3py's Boltzmann equation, with our own sum over the three lowest branches. HSE06 and PBEsol take part of their force constants from r²SCAN, so the three aren't independent. Scattering by free carriers is left out, and for dopants that give them the measured added resistivity is typically four times r²SCAN's. For other impurities r²SCAN's is typically off by a factor of 1.6, either way. Both missed our pass mark of 1.5. Defects nearly always lower the conductivity, so the tally of signs says little here."], "members": [{"member": "P", "r²SCAN": 20.1, "HSE06": 23.2, "PBEsol": 19.5}, {"member": "V", "r²SCAN": 24.6, "HSE06": 27.5, "PBEsol": 25.8}, {"member": "Fe", "r²SCAN": 19.3, "HSE06": 18.3, "PBEsol": 21.1}, {"member": "As", "r²SCAN": 14.0, "HSE06": 15.0, "PBEsol": 13.8}, {"member": "Nb", "r²SCAN": 17.4, "HSE06": 19.6, "PBEsol": 18.8}, {"member": "Sb", "r²SCAN": 9.2, "HSE06": 9.6, "PBEsol": 8.9}, {"member": "Ta", "r²SCAN": 18.3, "HSE06": 19.3, "PBEsol": 19.3}, {"member": "W", "r²SCAN": 24.4, "HSE06": 21.2, "PBEsol": 25.3}, {"member": "Au", "r²SCAN": 15.5, "HSE06": 16.7, "PBEsol": 15.9}], "agreement": {"margin": 1.0, "all methods": {"on_each_member's_sign": {"agree": 9, "disagree": 0}, "on_each_pair's_order": {"agree": 28, "disagree": 3, "too_close_to_tell": 5}}, "HSE06 against r²SCAN": {"on_each_member's_sign": {"agree": 9, "disagree": 0}, "on_each_pair's_order": {"agree": 30, "disagree": 2, "too_close_to_tell": 4}, "mean_difference": 0.844, "mean_absolute_difference_as_percent_of_the_mean_size": 9.8, "mean_absolute_difference_in_changes_between_members_as_percent_of_their_mean_size": 39.2}, "PBEsol against r²SCAN": {"on_each_member's_sign": {"agree": 9, "disagree": 0}, "on_each_pair's_order": {"agree": 30, "disagree": 0, "too_close_to_tell": 6}, "mean_difference": 0.622, "mean_absolute_difference_as_percent_of_the_mean_size": 4.8, "mean_absolute_difference_in_changes_between_members_as_percent_of_their_mean_size": 17.4}}}, {"quantity": "the guest's mean stiffness against being moved alone, as a change in per cent from that of the atom that it replaces", "methods_and_checks": ["Each value is from VASP's force constants in that method, our T-matrix for one defect, and phono3py's Boltzmann equation, with our own sum over the three lowest branches. HSE06 and PBEsol take part of their force constants from r²SCAN, so the three aren't independent. Scattering by free carriers is left out, and for dopants that give them the measured added resistivity is typically four times r²SCAN's. For other impurities r²SCAN's is typically off by a factor of 1.6, either way. Both missed our pass mark of 1.5."], "members": [{"member": "P", "r²SCAN": 45.0, "HSE06": 61.0, "PBEsol": 51.0}, {"member": "V", "r²SCAN": 50.0, "HSE06": 70.0, "PBEsol": 54.0}, {"member": "Fe", "r²SCAN": 28.0, "HSE06": 19.0, "PBEsol": 34.0}, {"member": "As", "r²SCAN": 62.0, "HSE06": 75.0, "PBEsol": 63.0}, {"member": "Nb", "r²SCAN": 37.0, "HSE06": 39.0, "PBEsol": 38.0}, {"member": "Sb", "r²SCAN": 101.0, "HSE06": 110.0, "PBEsol": 98.0}, {"member": "Ta", "r²SCAN": 49.0, "HSE06": 52.0, "PBEsol": 49.0}, {"member": "W", "r²SCAN": 68.0, "HSE06": 74.0, "PBEsol": 75.0}, {"member": "Au", "r²SCAN": 156.0, "HSE06": 184.0, "PBEsol": 167.0}], "agreement": {"margin": 2.0, "all methods": {"on_each_member's_sign": {"agree": 9, "disagree": 0}, "on_each_pair's_order": {"agree": 33, "disagree": 1, "too_close_to_tell": 2}}, "HSE06 against r²SCAN": {"on_each_member's_sign": {"agree": 9, "disagree": 0}, "on_each_pair's_order": {"agree": 33, "disagree": 1, "too_close_to_tell": 2}, "mean_difference": 9.78, "mean_absolute_difference_as_percent_of_the_mean_size": 17.8, "mean_absolute_difference_in_changes_between_members_as_percent_of_their_mean_size": 30.8}, "PBEsol against r²SCAN": {"on_each_member's_sign": {"agree": 9, "disagree": 0}, "on_each_pair's_order": {"agree": 34, "disagree": 0, "too_close_to_tell": 2}, "mean_difference": 3.67, "mean_absolute_difference_as_percent_of_the_mean_size": 6.5, "mean_absolute_difference_in_changes_between_members_as_percent_of_their_mean_size": 12.1}}}]}